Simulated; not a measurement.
{"formula": "Ag3HfF7", "space_group": "Cm", "property": "surface energy and band edges", "of": {"face": "(1 1 0)", "terminations": ["half a plane of Ag, with 2 F at 0.70 Å beneath it as cut", "half a plane of Ag, with F at 0.88 Å beneath it as cut"]}, "method": {"name": "r²SCAN on a slab", "program": "dft"}, "notes": ["The cut leaves half of one plane on each side, and a face that ends in a whole plane can have very different values.", "The slab's two sides differ, so its energy and stress are their means, and any pair of numbers is in the order of the terminations.", "The slab is bare and stoichiometric. A learned potential (PET-OMat) chose its cut.", "The values leave out spin–orbit coupling.", "The remaining notes are on the crystal's structure and ground state.", "r²SCAN puts Cu's and Ag's filled d levels too high, so such a compound's gap is typically 1 to 2 eV too narrow, and can close."], "caution": "Some of these results are doubtful; see the notes after them.", "structure": {"cell": {"a": 7.723, "b": 7.587, "c": 6.26, "beta": 119.99}, "sites": [["Ag", "2a", 0, 0, 0], ["Ag", "4b", 0.0086, 0.2142, 0.6043], ["Hf", "2a", 0.5547, 0, 0.1056], ["F", "2a", 0.3402, 0, 0.2049], ["F", "2a", 0.6288, 0, 0.8291], ["F", "2a", 0.8664, 0, 0.2779], ["F", "4b", 0.1432, 0.2883, 0.3343], ["F", "4b", 0.364, 0.1878, 0.8619]], "relaxed_in": "r²SCAN", "starting_structure": "a calculated one from the Alexandria database", "slab": {"atoms": 88, "thickness_A": 20.1, "surface_cell": {"a": 6.66, "b": 9.63, "gamma": 81.1}}}, "values": {"mean_surface_energy_J_per_m2": null, "ionisation_energy_eV": null, "electron_affinity_eV": null}, "ground_state": {"method": "r²SCAN", "program": "dft", "energy_above_hull_meV_per_atom": 14, "magnetic_order": "none"}, "notes_on_the_results": {"notes": ["As cut, the slab has an electric field inside, from a polar cut or from charge that passes between its sides, and it wasn't relaxed. Another termination of this face needn't have one. Such a field tilts a slab's levels, and makes its energy depend on its thickness. So its figures are unreliable, and none is given as a value.", "The cut breaks 17.4 Ag–F (2.28 to 2.56 Å) bonds per nm², besides 3.2 Ag–F (2.84 Å) contacts, for the two new faces together."], "on_the_method": {"known_error": "None applies, since it gives no value."}}, "run_times": {"this_property": ["The learned potential PET-OMat, first guess at the structure, which DFT may not use (11 atoms): 9 s on 4 vCPUs (AMD EPYC).", "The learned potential PET-OMat, screening and relaxations of candidate slabs, 6 runs (at most 128 atoms): from 56 s (1 face) to 8.3 min (14 faces) on 16 vCPUs, summing to 19 min.", "r²SCAN single point, 25 runs: from 17 s (22 atoms, 60 k-points) to 26 min (110 atoms, 54 k-points, cell with vacuum) on 16 vCPUs, summing to 2.1 h.", "r²SCAN single point, 8 runs: from 14 s (11 atoms, 80 k-points) to 58 s (33 atoms, 12 k-points, cell with vacuum) on 4 vCPUs (Intel Xeon), summing to 3.4 min.", "r²SCAN relaxation in a fixed cell, 2 runs (9 k-points, cell with vacuum, 7 steps): 33 s (33 atoms) and 47 s (55 atoms) on 16 vCPUs (Intel Xeon).", "r²SCAN single point with band energies (55 atoms, 12 k-points, bands at 20 k-points, cell with vacuum): 2.2 min on 16 vCPUs (Intel Xeon).", "r²SCAN single point with band energies, 2 runs (11 atoms, bands at 1 k-point): 10 s (45 k-points) and 11 s (60 k-points) on 4 vCPUs (Intel Xeon).", "HSE06 single point with band energies (11 atoms, 60 k-points, bands at 3 k-points): 27 s on 16 vCPUs (Intel Xeon).", "HSE06 single point (33 atoms, 4 k-points, cell with vacuum): 26 s on 16 vCPUs (Intel Xeon).", "Together these used 39 vCPU-hours.", "These runs were for 11 cuts of its faces together."]}}